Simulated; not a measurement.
{"property": "binding of a point defect to a dislocation", "host": "ZnO", "host_structure": "wurtzite", "dislocation": "threading mixed (a+c) dislocation", "burgers_vector": "1/3⟨11-23⟩, 6.13 Å long", "line": "[0001]", "glide_plane": "{1-100}", "form": "a bonding from a further search", "defect": "Se in place of O", "series": ["Substitutes for O, and its vacancy, at the threading mixed (a+c) dislocation in ZnO, by defect", "Se in place of O at the dislocations of ZnO, by dislocation"], "definition": "The defect's energy in the perfect crystal less that at its best place found at the core, each over the same cell without it, so that a positive value means attraction. The defect is defined by the atoms added and removed, and may take any shape. The main value has the Fermi level at the middle of each method's own gap, and on each side the charge that HSE06 makes stable there, among those found. The cores' own bands keep their filling.", "cell": "A periodic cell of 672 atoms, 10.4 Å long along the line, has two straight dislocations of opposite sign. Each lies 17 Å from the nearest other, and the cell was strained to cancel its mean stress, except along the line. One dislocation takes the defect.", "method": "Plane-wave PAW DFT in our DFT code, at 0 K, with no vibrations or spin–orbit coupling. Every run has a cutoff of 330 eV (the middle of its fade, and below the program's default for many elements) and Gaussian smearing of 0.01 eV. r²SCAN relaxed the structures, at its own lattice. The values in HSE06 and a dielectric-dependent r²SCAN hybrid (23.0% exact exchange, which is 1/ε∞ in r²SCAN) are single points on those. Each supercell's energy follows our DFT code's search for lower electronic states, magnetic ones included. The reference is a perfect supercell of 672 atoms with the same length along the line. Forces are under 0.02 eV/Å, at the k-point (¼, ¼, ¼). Charged cells have Kumagai and Oba's correction, with r²SCAN's static permittivity (a mean of 9.1), and the two cells are aligned by the potential at the atoms farthest from the cores. A charge counts only where our own test finds its carriers bound to the defect, and not spread through the cell or along a core. A carrier that only a hybrid's own relaxation would trap is missed.", "search": "At the core the learned potential PET-MAD made 64 relaxations, from unlike sites and from random leaps. At each charge of the main search another learned potential relaxed 44 starts. DFT relaxed 14 structures: the lowest of those and some sites picked for their strain or bonding, and at other charges its own lowest. The perfect crystal was searched likewise, with 7 in DFT.", "known_errors": "This kind of calculation missed its small check against measurements. In Si, r²SCAN binds neutral O 44% and neutral B 90% more strongly than measured, and neutral Au 53% more weakly, though measurements average over sites. A weaker check of sites, mostly against images of nitride alloys, passed with 9 of 10: in eight cases in GaN, AlN and diamond (four from one experiment) r²SCAN puts the solute on the observed side of the core, as its size alone would, and in GaN it picks the dislocation that gathers more Al, but not the one that gathers more Mg. Binding energies in other hosts, and the charge levels, are unchecked. In 15 repeats, a cell with 1.8 times the atoms changed r²SCAN's binding by 0.025 eV (3%) on average, and by up to 0.08 eV (20%) for a charged dopant in GaAs. In 5, a longer line changed it by 0.016 eV (1%) on average. In 29 random cases, two searches from different seeds, one twice as wide and neither with exchanges of atoms, gave main values within 0.05 eV in 25. For a vacancy and an interstitial in SiC they differed by 0.6 and 0.7 eV (19 and 66%). In 6 cases the energy at some charge differed by over 0.1 eV, so the other charges and the levels are less sure. On 67 bindings in 14 semiconductors, r²SCAN in VASP differed by 0.024 eV (2%) on average, and at most by 0.18 eV (43%), for Cu in InP. That leaves out five in which VASP ended in another spin state, and those in which it gave no value. In 58 tests of r²SCAN, PBEsol and RPBE on small cells, these settings gave forces within 0.5% of those at 600 eV with the default cores.", "charge": {"at_the_core": 0, "in_the_perfect_crystal": 0}, "binding_energy_eV": {"r²SCAN": 1.1, "HSE06": 1.19, "dielectric-dependent r²SCAN hybrid": 1.25}, "by_charge": {"+2": {"r²SCAN at the core": "1 O at 1.89 Å, 0.0 μB", "r²SCAN in the perfect crystal": "1 O + 1 Zn at 1.93–2.40 Å, 0.0 μB, and metastable, as freeing carriers to a band gains 1.20 eV"}, "+1": {"r²SCAN at the core": "4 Zn + 2 O at 2.43–3.00 Å, 1.0 μB", "r²SCAN in the perfect crystal": "leaves holes in a band"}, "0": {"r²SCAN at the core": "4 Zn at 2.38–2.42 Å, 0.0 μB", "r²SCAN in the perfect crystal": "4 Zn at 2.34–2.36 Å, 0.0 μB", "binding_eV": {"r²SCAN": 1.1, "HSE06": 1.19}}, "−2": {"r²SCAN at the core": "not calculated", "r²SCAN in the perfect crystal": "leaves electrons in a band"}}, "charge_levels": {"about": "Transitions between the charges that count, in eV above the perfect crystal's valence edge, so with no shallow, hydrogen-like ones. HSE06 has only the charges that r²SCAN makes stable, or nearly so, in or near its gap, at the core or in the crystal. The core's are given only within the window in which the clean core stays neutral, as judged by the clean array's bands and by opening or forming a bond to trap two carriers, with like trials of one. Here it's narrowed by a deeper trap, which separate runs found by relaxing a guest's charged form without the guest.", "r²SCAN": {"crystal's_gap": 1.26, "in_the_perfect_crystal": "none found", "window": [0.11, 1.19], "at_the_core": {"+2/0": 0.32}, "binding_eV_with_the_Fermi_level_at_the_window's_ends": [1.1]}, "HSE06": {"crystal's_gap": 2.54, "in_the_perfect_crystal": {"+2/0": 0.26}, "window": [0.33, 2.45], "at_the_core": {"+2/0": 1.27}, "binding_eV_with_the_Fermi_level_at_the_window's_ends": [3.07, 1.19]}}, "by_place": {"about": "r²SCAN's binding at each unlike place that it relaxed, with the charge 0 there and in the perfect crystal.", "columns": ["x from the core's middle (Å)", "y", "the clean site's volume (% over the crystal's)", "nearest atoms", "binding (eV)"], "rows": [[0.6, -4.9, 7.8, "4 Zn at 2.38–2.42 Å", 1.1], [-1.0, -4.3, 4.8, "4 Zn + 1 O at 2.38–2.95 Å", 0.76], [-0.9, -4.2, 4.8, "4 Zn + 1 O at 2.38–2.92 Å"], [8.5, -10.0, 0.1, "4 Zn at 2.34–2.36 Å", 0.03, "between the dislocations"], [-0.6, -1.5, -1.2, "4 Zn at 2.29–2.66 Å", -0.25], [-1.1, 4.0, -6.7, "4 Zn at 2.35–2.39 Å", -0.3]]}, "structures_in_r²SCAN": {"about": "Of the main states. Atoms are given in Å from the guest, with z along the line, and at the core y normal to {1-100}. The crystal's nearest neighbours are 1.97 Å apart. A Löwdin charge depends on its basis, and suits only a comparison of the two places.", "clean_core": {"period_ang": 5.21, "in_5.21_ang_of_line": {"rings_of_3_4_5_or_7_atoms": {"4": 2}, "atoms_without_their_four_usual_neighbours": {"Zn bonded to 3 O": 1, "Zn bonded to 5 O": 1}}, "shortest_and_longest_bonds_ang": {"Zn–O": [1.88, 2.33]}, "least_and_greatest_bond_angle_deg": [82, 165]}, "at_the_core": {"ang_from_the_core's_middle": 4.9, "side": "away from the extra half-plane (stretched)", "clean_site's_Voronoi_volume_percent_over_the_crystal's": 7.8, "clean_site's_neighbours": {"Zn": 4}, "electron's_potential_energy_at_the_clean_site_over_the_far_atoms'_eV": -0.03, "nearest_atoms": "4 Zn at 2.38–2.42 Å", "ang_off_its_site": 0.14, "host_atoms_that_moved_over_0.3_bonds": 0, "Lowdin_charge_e": -1.06, "moment_added_to_the_cell_muB": 0.0, "atoms": ["Se 0.00 0.00 0.00", "Zn -2.20 0.89 0.16", "Zn -0.17 -2.29 0.67", "Zn -0.22 -0.08 -2.41", "Zn 1.95 0.80 1.20", "O 1.68 0.75 -2.36", "O -1.93 0.68 2.21", "Zn -0.18 -0.11 3.10", "O -0.11 -2.09 2.66", "Zn 2.03 2.41 -1.23", "O 3.38 -0.29 0.43", "O -0.11 -2.06 -2.73", "O 1.52 -3.17 0.14", "O 2.16 2.69 0.80"]}, "in_the_perfect_crystal": {"nearest_atoms": "4 Zn at 2.34–2.36 Å", "ang_off_its_site": 0.03, "host_atoms_that_moved_over_0.3_bonds": 0, "Lowdin_charge_e": -1.11, "moment_added_to_the_cell_muB": 0.0, "relaxation_volume_from_the_cell's_pressure_ang3": 15.1, "atoms": ["Se 0.00 0.00 0.00", "Zn 0.00 -2.21 0.78", "Zn -1.91 1.10 0.78", "Zn 1.91 1.10 0.78", "Zn 0.00 0.00 -2.36", "Zn 0.00 0.00 3.18", "O 0.00 -1.93 -2.71", "O 1.67 0.97 -2.71", "O -1.67 0.97 -2.71", "O -1.68 0.97 2.73", "O 1.68 0.97 2.73", "O 0.00 -1.94 2.73", "O 3.36 0.01 0.03", "O 1.67 -2.91 0.03", "O -3.36 0.01 0.03", "O -1.69 2.90 0.03", "O 1.69 2.90 0.03", "O -1.67 -2.91 0.03"]}}, "run_times": ["r²SCAN relaxation of the host alone in the dipole's cell, with a search for lower electronic states, in our DFT code (672 atoms): 1,126 s on 32 vCPUs (AMD EPYC).", "a search of a defect's sites and shapes, with the learned potential PET-MAD, 2 runs (672 atoms): 319 s each on 16 vCPUs (AMD EPYC).", "r²SCAN relaxation of the defect in the dipole's cell, with a search for lower electronic states, in our DFT code, 14 runs (672 atoms): 41 to 117 s each on one H100.", "relaxations with a learned potential, and not DFT, 8 runs (672 atoms): 8 to 34 s each on one shared H100.", "r²SCAN relaxation of the host after the guest has left, in the dipole's cell, with a search for lower electronic states, in our DFT code, 3 runs (672 atoms): 44 to 55 s each on one H100.", "HSE06 single point of the defect in the dipole's cell, with a search for lower electronic states, in our DFT code, 3 runs (672 atoms): 102 to 139 s each on one H100.", "HSE06 single point of the host alone in the dipole's cell, with a search for lower electronic states, in our DFT code (672 atoms): 87 s on one H100.", "r²SCAN relaxation of carriers that the clean core traps, in the dipole's cell, with a search for lower electronic states, in our DFT code, 6 runs (672 atoms): 1,038 to 6,710 s each on 32 vCPUs (AMD EPYC, Intel Xeon).", "dielectric-dependent r²SCAN hybrid single point of the defect in the dipole's cell, with a search for lower electronic states, in our DFT code (672 atoms): 128 s on one H100.", "dielectric-dependent r²SCAN hybrid single point of the host alone in the dipole's cell, with a search for lower electronic states, in our DFT code (672 atoms): 110 s on one H100.", "r²SCAN relaxation of the host alone in the perfect supercell, with a search for lower electronic states, in our DFT code (672 atoms): 620 s on 32 vCPUs (AMD EPYC).", "r²SCAN relaxation of the defect in the perfect supercell, with a search for lower electronic states, in our DFT code, 7 runs (672 atoms): 40 to 119 s each on one H100.", "HSE06 single point of the defect in the perfect supercell, with a search for lower electronic states, in our DFT code, 2 runs (672 atoms): 97 to 136 s each on one H100.", "HSE06 single point of the host alone in the perfect supercell, with a search for lower electronic states, in our DFT code (672 atoms): 86 s on one H200.", "dielectric-dependent r²SCAN hybrid single point of the defect in the perfect supercell, with a search for lower electronic states, in our DFT code (672 atoms): 131 s on one H100.", "dielectric-dependent r²SCAN hybrid single point of the host alone in the perfect supercell, with a search for lower electronic states, in our DFT code (672 atoms): 106 s on one H200."]}